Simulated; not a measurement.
{"formula": "Ga8SbAs7", "space_group": "F-43m", "property": "quasiparticle band gap", "method": {"name": "G₀W₀ from r²SCAN, without phonons or spin–orbit coupling, but for the values that name the coupling", "program": "dft", "known_error": "In our tests on 16 semiconductors with heavy atoms, none an oxide, G₀W₀ from r²SCAN missed the measured band gap by 0.2 eV on average without spin–orbit coupling, and by 0.13 with it."}, "notes": ["Whether the gap is direct is left open, since the calculated cell is nearly 8 copies of a smaller one, whose bands it folds together.", "For the gap with spin–orbit coupling, each band edge is moved as the coupling moves it in r²SCAN.", "The DFT code gives the quasiparticle levels, and our own scripts extrapolate them in plane waves and k-points and interpolate them onto a denser mesh of k-points."], "values": {"band_gap_eV": 0.97, "gap_type": null, "least_direct_gap_eV": null, "numerical_error_eV": 0.06, "quasiparticle_weight_at_valence_top": 0.76, "quasiparticle_weight_at_conduction_bottom": 0.77, "gap_between_the_same_states_in_r²SCAN_eV": 0.55, "gap_between_the_same_states_with_bare_exchange_eV": 5.4, "band_gap_with_spin_orbit_eV": 0.84}, "structure": {"cell": {"a": 11.455}, "sites": [["Ga", "16e", 0.1295, 0.1295, 0.1295], ["Ga", "16e", 0.6247, 0.6247, 0.6247], ["Sb", "4a", 0, 0, 0], ["As", "4b", 0.5, 0.5, 0.5], ["As", "24g", 0.0001, 0.25, 0.25]], "relaxed_in": "r²SCAN", "starting_structure": "an ordered model of a disordered alloy, made by putting other elements into a structure from the Materials Project or the Crystallography Open Database and relaxing it with the learned potential PET-OMat"}, "ground_state": {"method": "r²SCAN", "program": "dft", "energy_above_hull_meV_per_atom": 18, "band_gap_eV": 0.55, "band_gap_with_spin_orbit_eV": 0.41, "magnetic_order": "none"}, "notes_on_the_results": {"notes": ["On 64 k-points, with the screening and the empty bands cut off at 100 eV, G₀W₀'s gap is an unconverged 1.07 eV. Extrapolating the mesh, from 27 and 64 points, changes that by +0.03 eV. Extrapolating the basis, by runs with harder PAW files and cutoffs of up to 260 eV on a coarser mesh, and by a remainder that is fitted to higher cutoffs in small cells, changes it by −0.13 eV. The numerical error is about ±0.06 eV, mostly from the basis."]}, "run_times": {"this_property": ["G₀W₀@r²SCAN quasiparticle energies with their ground state, 4 runs (16 atoms): from 12 s (1 k-point, 965 bands, 100 eV screening cutoff) to 67 s (16 k-points, 965 bands, 100 eV screening cutoff) on 4 vCPUs (Intel Xeon), summing to 2.8 min.", "G₀W₀@r²SCAN quasiparticle energies with their ground state, 2 runs (16 atoms): 35 s (3×3×3 k-mesh, 965 bands, 100 eV screening cutoff) and 39 s (1 k-point, 3,724 bands, 260 eV screening cutoff) on 16 vCPUs (AMD EPYC).", "G₀W₀@r²SCAN quasiparticle energies with their ground state (16 atoms, 4×4×4 k-mesh, 965 bands, 100 eV screening cutoff): 79 s on 60 vCPUs (Intel Xeon).", "r²SCAN single point with band energies, 2 runs (16 atoms, 4×4×4 k-mesh): 14 s (bands at 3 k-points) and 15 s (bands at 4 k-points) on 4 vCPUs.", "r²SCAN+SOC single point with band energies (16 atoms, 4×4×4 k-mesh, with a search for the band edges over many further k-points): 18 s on 16 vCPUs (AMD EPYC).", "Together these used 1.9 vCPU-hours."]}}